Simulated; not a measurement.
{"formula": "La2Ni3IrSn4", "space_group": "P-4m2", "property": "orbital make-up of the electronic states", "method": {"name": "r²SCAN, with Löwdin's projections of the states", "program": "our DFT code", "known_error": "In our tests on 61 crystals, our DFT code and VASP agreed within 0.05 eV on a centre and 1 point on a share nine times in ten, but another choice of orbitals often changes a share by 10 to 60% of itself, and typically moves a centre by 0.1 eV, or by 0.3 for an early metal's d and 0.7 for a metal's p."}, "notes": ["Our DFT code projects the states on free atoms' orbitals, made orthogonal by Löwdin's method, and our own script averages over energy, so counts and shares are approximate.", "A shell's centre is the mean energy of the middle 80% of its filled states, over all its element's atoms, and its marks are the means around their 10% and 90% points. Its count includes its share of the bonds, so a formally empty shell has one too.", "Energies are from the Fermi level, and states are counted down to −12 eV, or −17 for La 5d, Sn 5s and Sn 5p. A shell may have gaps between its marks, so its centre is a mean and needn't be a level. Weight in a distant band can pull a mark far out, and the centre too.", "Densities of states are of both spins, and are converged to about 5%, except beside narrow peaks and in dips. Those at the Fermi level are averaged over about 0.1 eV, so beside a steep edge they take in its tail.", "The rest of the states lies in shells that aren't named, such as most elements' outer s, or in no orbital, as between the atoms. Most metals' empty p shells aren't projected on, so their neighbours' counts and shares take in part of that weight.", "The d shell of La is wide enough to take in part of the neighbours' states, so its weight in the filled states and at the Fermi level can be too high.", "The f shell of La is empty in the free atom, so its count is mixed in from other states, and its weight in the filled states and at the Fermi level depends much on the projection.", "These states are calculated without spin–orbit coupling, which would split Ir 5d and Sn 5p.", "The remaining notes are on the crystal's structure and ground state.", "r²SCAN can give a metal moments that are too large, or that the real one lacks, and can choose the wrong order."], "values": {"filled_shells": {"La 5d": {"electrons_per_atom": 2.2, "centre_eV": -2.44, "lower_mark_eV": -7.1, "upper_mark_eV": -0.3}, "La 4f": {"electrons_per_atom": 0.2, "centre_eV": -1.68, "lower_mark_eV": -4.5, "upper_mark_eV": -0.2}, "Ni 3d": {"electrons_per_atom": 8.9, "centre_eV": -1.88, "lower_mark_eV": -3.0, "upper_mark_eV": -1.0}, "Ir 5d": {"electrons_per_atom": 8.1, "centre_eV": -2.64, "lower_mark_eV": -4.3, "upper_mark_eV": -1.1}, "Sn 5s": {"electrons_per_atom": 1.4, "centre_eV": -7.83, "lower_mark_eV": -9.6, "upper_mark_eV": -3.5}, "Sn 5p": {"electrons_per_atom": 2.8, "centre_eV": -3.06, "lower_mark_eV": -5.9, "upper_mark_eV": -0.7}}, "states_at_the_fermi_level_per_eV_per_atom": 0.53, "mean_states_per_eV_per_atom_in_ranges_from_the_fermi_level": {"−1.5 to 0 eV": 0.81, "−0.3 to 0 eV": 0.52, "0 to 0.3 eV": 0.58, "0 to 1.5 eV": 0.46}, "shares_at_the_fermi_level_percent": {"La 5d": 27, "Sn 5p": 25, "Ni 3d": 24, "Ir 5d": 12, "La 4f": 3, "Sn 5s": 2, "the rest": 6}, "states_at_the_fermi_level_per_eV_per_atom_of_its_element": {"La 5d": 0.72, "La 4f": 0.083, "Ni 3d": 0.42, "Ir 5d": 0.63, "Sn 5s": 0.028, "Sn 5p": 0.33}}, "structure": {"cell": {"a": 4.46, "c": 10.409}, "sites": [["La", "2g", 0, 0.5, 0.2441], ["Ni", "1a", 0, 0, 0], ["Ni", "2g", 0, 0.5, 0.6236], ["Ir", "1b", 0.5, 0.5, 0], ["Sn", "1c", 0.5, 0.5, 0.5], ["Sn", "1d", 0, 0, 0.5], ["Sn", "2g", 0, 0.5, 0.866]], "relaxed_in": "r²SCAN", "starting_structure": "a calculated one from the Alexandria database"}, "ground_state": {"method": "r²SCAN", "program": "our DFT code", "energy_above_hull_meV_per_atom": 19, "magnetic_order": "ferromagnetic"}, "notes_on_the_results": {"notes": ["Within 1.5 eV of the Fermi level the density of states, per eV and atom and averaged over about 0.1 eV, is highest (1.78) at the lower end of that range. Within 1.5 eV of the Fermi level it is lowest (0.23) at the upper end of that range."]}, "run_times": {"this_property": ["Our DFT code, r²SCAN single point with density of states (10 atoms, 256 k-points, 1,575-point k-mesh for the density of states, spin-polarised): 1.7 min on 16 vCPUs (AMD EPYC)."]}}